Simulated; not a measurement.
{"formula": "Bi8Se3", "space_group": "R-3m", "property": "plasma frequency and Fermi velocity", "method": {"name": "r²SCAN+rVV10", "program": "The DFT code and BoltzTraP2 26.3.1", "known_error": "In our tests on 28 metals, its plasma frequencies missed the measured ones by 13% in the median and were mostly too high, most of all in the magnets Fe and FeSn, at 1.7 and 2.6 times the measured."}, "caution": "Some of these results are doubtful; see the notes after them.", "values": {"plasma_frequency_eV": null, "rms_fermi_velocity_1e5_m_per_s": null, "resistivity_times_mean_free_path_1e-16_ohm_m2": null}, "structure": {"cell": {"a": 4.368, "c": 64.606}, "sites": [["Bi", "6c", 0, 0, 0.0873], ["Bi", "6c", 0, 0, 0.1797], ["Bi", "6c", 0, 0, 0.3609], ["Bi", "6c", 0, 0, 0.4467], ["Se", "3a", 0, 0, 0], ["Se", "6c", 0, 0, 0.2833]], "relaxed_in": "r²SCAN+rVV10", "starting_structure": "a calculated one, made by putting other elements into a structure from the Materials Project or the Crystallography Open Database and relaxing it with the learned potential PET-OMat"}, "ground_state": {"method": "r²SCAN+rVV10", "program": "dft", "energy_above_hull_meV_per_atom": 7, "magnetic_order": "none"}, "notes_on_the_results": {"notes": ["The sums over the Fermi surface are at 300 K, without spin–orbit coupling. The plasma frequency is Drude's, unscreened. All electrons are taken to have one mean free path λ, which isn't calculated. Correlations that make electrons heavier are left out. The figures below failed a check, so they are only a guide, and aren't given as values.", "The plasma frequency is 1.16 eV in the ab plane and 0.90 along c, with a root mean square of 1.08. The root-mean-square velocity is 5.21 × 10⁵ m/s.", "The resistivity times λ is 220 × 10⁻¹⁶ Ω m² in the ab plane and 304 along c, with a harmonic mean of 242.", "These figures aren't settled: between the two densest k-meshes that were used, the lowest, the middle and the highest plasma frequency differ by 0.05, 0.09 and 0.09 eV, and their root mean square by 7%.", "A check of the slopes at some points suggests that the interpolation makes the plasma frequency about 5% too low.", "The remaining notes are on the crystal's structure and ground state.", "The ground state's bands, in r²SCAN+rVV10, touch or overlap only slightly, and that functional can close a real gap.", "Spin–orbit coupling takes the ground state's density of states at the Fermi level from 0.06 to 0.13 per eV per atom."]}, "run_times": {"this_property": ["r²SCAN+rVV10 single point with band energies, 20 runs (11 atoms, 100 k-points): from 9 s (bands at 30 k-points) to 91 s (bands at 1,633 k-points) on 16 vCPUs (AMD EPYC), summing to 17 min.", "BoltzTraP2, band interpolation and Boltzmann transport, 5 runs (11 atoms): from 2 s (5 bands, 30 irreducible k-points) to 11 s (6 bands, 1,370 irreducible k-points) on 4 vCPUs (AMD EPYC), summing to 22 s.", "BoltzTraP2, band interpolation and Boltzmann transport, 2 runs (11 atoms, 6 bands): 52 s (3,813 irreducible k-points) and 5.3 min (9,800 irreducible k-points) on 32 vCPUs.", "Together these used 7.8 vCPU-hours."]}}